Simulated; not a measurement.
{"formula": "LaPd4In6", "space_group": "I-42m", "property": "plasma frequency and Fermi velocity", "method": {"name": "r²SCAN", "program": "The DFT code and BoltzTraP2 26.3.1", "known_error": "In our tests on 28 metals, its plasma frequencies missed the measured ones by 13% in the median and were mostly too high, most of all in the magnets Fe and FeSn, at 1.7 and 2.6 times the measured."}, "notes": ["BoltzTraP2 interpolated the bands from 196 irreducible k-points. The sums over the Fermi surface are at 300 K, without spin–orbit coupling. The plasma frequency is Drude's, unscreened. All electrons are taken to have one mean free path λ, which isn't calculated. Correlations that make electrons heavier are left out."], "caution": "The crystal's structure or ground state is in some doubt; see the notes after the results.", "values": {"plasma_frequency_eV": 2.93, "rms_fermi_velocity_1e5_m_per_s": 4.67, "resistivity_times_mean_free_path_1e-16_ohm_m2": 29.1, "lowest_plasma_frequency_eV": 2.53, "highest_plasma_frequency_eV": 3.11, "resistivity_times_mean_free_path_along_best_axis_1e-16_ohm_m2": 26.2, "resistivity_times_mean_free_path_along_worst_axis_1e-16_ohm_m2": 37.7}, "structure": {"cell": {"a": 7.034, "c": 9.923}, "sites": [["La", "2a", 0, 0, 0], ["Pd", "8i", 0.1766, 0.1766, 0.424], ["In", "4c", 0, 0.5, 0], ["In", "8i", 0.174, 0.174, 0.7033]], "relaxed_in": "r²SCAN", "starting_structure": "a calculated one from the Alexandria database"}, "ground_state": {"method": "r²SCAN", "program": "dft", "energy_above_hull_meV_per_atom": 25, "magnetic_order": "none"}, "notes_on_the_results": {"notes": ["The plasma frequency is 3.11 eV in the ab plane and 2.53 along c, with a root mean square of 2.93. On their own k-mesh, these sums have 0.34 states per eV and atom at the Fermi level.", "The resistivity times λ is 26.2 × 10⁻¹⁶ Ω m² in the ab plane and 37.7 along c, with a harmonic mean of 29.1.", "The remaining notes are on the crystal's structure and ground state.", "Another structure of this formula, one from Alexandria in space group P-6m2, lies 7 meV per atom below the crystal."]}, "run_times": {"this_property": ["r²SCAN single point with band energies (11 atoms, 192 k-points, bands at 40 k-points): 26 s on 4 vCPUs (AMD EPYC).", "r²SCAN single point with band energies, 4 runs (11 atoms, 192 k-points): from 13 s (bands at 102 k-points) to 40 s (bands at 320 k-points) on 16 vCPUs (AMD EPYC), summing to 1.8 min.", "BoltzTraP2, band interpolation and Boltzmann transport, 3 runs (11 atoms, 6 bands): from 4 s (196 irreducible k-points) to 6 s (102 irreducible k-points) on 4 vCPUs (Intel Xeon), summing to 16 s.", "Together these used 31 vCPU-minutes."]}}